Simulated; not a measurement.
{"material": "amorphous SiO₂/largely crystalline HfO₂ with an oxide layer of 50% Sr and 50% Zr, at 10.9×10¹⁴ cations/cm²", "family": "thinner and thicker dipole layers between amorphous silica and largely crystalline hafnia", "design": {"dopant": "Zr", "codopant": "Sr", "share": 50, "cations": 12}, "added_cations_1e14_per_cm2": {"Sr": 5.44, "Zr": 5.44}, "method": "Learned potentials made this structure. NEP89 quenched the two films, and PET-MAD relaxed them, and then, with every mass set to 25 u, melted the middle of the stack at 5000 K, held it at 3200 K for 4.5 ps, cooled it to 1400 K in 9 ps and then to 100 K, and relaxed it. r²SCAN at 500 eV (PAW, Γ point, dipole correction) then relaxed it for up to 12 steps, towards 0.12 eV/Å. Atoms tagged 0 stayed where the potentials put them, and those tagged 2 moved as one body. The undoped stacks' and crystalline oxides' values were calculated beforehand in the DFT code, with the same PAW files. A threshold shift is the vacuum step of a blank, which is the same stack with a layer of HfO₂, less this stack's. The blank's layer has as many cations as this one. What HSE06 adds to the blank is taken from a blank with eight. No cell was tested for whether bonds still join the silica to the hafnia.", "check_against_measurements": "At this dose the method failed its check. With La, Al and Y, mean shifts from the blank were 0.37 V off, where predicting no shift gives 0.29, though the three came out in the measured order. From the stack with no layer, which wasn't the check's zero, they were 0.20 V off. The measured values were interpolated or scaled from other doses, and the other elements and quantities are unchecked at this one. Measured with Sr alone, in other stacks: the most negative of five caps of unknown dose (Kirsch et al., Applied Physics Letters, 2008), whose shifts were 0.25 to 0.6 V in size (Sivasubramani et al., VLSI Symposium 2007). No measured shift was compared for Zr.", "limits": "There is no silicon channel, gate metal or fixed charge, and the layer was put at the interface by hand. The potentials have no explicit long-range electrostatics. PET-MAD's energies favour large dipoles more than r²SCAN's do, so it probably exaggerates differences between layers. The slab's free faces can set its gap. The melt's height is fixed by an assumed volume for each oxide, which the added thickness mostly repeats.", "note": "This is one small glass. Its step scatters from glass to glass by 0.6 to 1.2 V, depending on the layer, so only the mean of many is a prediction. A state's shares are as the DFT code divides it among the atoms, and another division would give other shares.", "zero_of_the_shifts": "The blank only adds HfO₂ to HfO₂, which should shift nothing, yet its vacuum step lies 0.41 ± 0.05 V from that of the stack with no layer, for an unknown cause. So the zero of these shifts is unsure by about that much, and those from the blank were mostly more negative than the measured ones.", "threshold_shift_of_all_cells_V": {"mean": -0.906, "standard_error": 0.074, "cells": 127, "mean_from_the_stack_with_no_layer": -0.501}, "r2SCAN": {"vacuum_step_hafnia_less_silica_eV": -1.191, "slab_gap_eV": 3.924, "highest_filled_state_shares": {"O": 0.94, "Si": 0.05, "Hf": 0.0, "Sr": 0.01, "Zr": 0.0}, "lowest_empty_state_shares": {"O": 0.39, "Si": 0.0, "Hf": 0.6, "Sr": 0.0, "Zr": 0.0}, "threshold_shift_V": -0.155, "largest_force_left_eV_per_angstrom": 0.052, "dopants": {"Sr": {"effective_coordination_number": 5.51, "oxygen_bond_angstrom": 2.512, "share_of_its_oxygens_on_Si": 0.55, "share_of_its_oxygens_on_Hf": 0.39}, "Zr": {"effective_coordination_number": 5.12, "oxygen_bond_angstrom": 2.067, "share_of_its_oxygens_on_Si": 0.46, "share_of_its_oxygens_on_Hf": 0.38}}, "Si_O_Si_bridges": 39, "oxygens_on_one_Si": 18, "O_O_bonds": 0}, "HSE06_on_that_structure": {"vacuum_step_hafnia_less_silica_eV": -1.321, "slab_gap_eV": 4.996}, "structure_from_the_learned_potentials": {"cell_angstrom": [10.5, 10.5, 30.0], "elements": "O Si Si Si O O O Si O O O O O O O Si O O Si Si O O Si O O Si O O Si O Si O Si O Si O O O Si O O O O O Si Si O O O Si O O O O Si O O Si O O O O O Si O Si O Si Si Si O O O O Hf O O O Hf Hf O Hf O Hf Hf O O Hf O O O O Hf O O O O Hf Hf O O O Hf O O Hf O O O O Hf O Hf Hf O O Hf Hf Hf O O O O O O O O O Hf O O Hf Hf Hf Hf O O O O Hf O O O O Sr O O Zr Sr Zr O O O O Zr Sr Zr O Zr Sr O O Zr O Sr O O O O O O Sr O O", "tags": "000101011001010100111011011100010111100000010000100101010111101011000101121212111112222212121112122222221121222112121211212212111121221211222111111111111111111111111111111111", "positions_angstrom": [[7.743, 0.365, 5.489], [9.655, 6.299, 8.107], [7.18, 1.645, 6.364], [9.047, 7.099, 11.175], [1.966, 5.513, 5.691], [2.95, 4.088, 9.672], [10.245, 7.582, 7.322], [2.587, 9.344, 10.284], [2.149, 0.276, 10.843], [6.762, 8.245, 5.294], [7.498, 1.3, 7.942], [0.524, 2.255, 10.956], [8.402, 5.485, 7.457], [6.274, 9.132, 12.516], [0.429, 5.288, 8.029], [9.758, 8.743, 14.576], [3.124, 0.401, 6.715], [3.268, 7.054, 7.453], [1.202, 7.556, 12.55], [4.325, 4.743, 10.435], [10.415, 6.674, 11.966], [9.973, 4.476, 5.737], [6.908, 8.365, 13.806], [4.005, 8.146, 13.317], [5.882, 6.712, 7.282], [1.427, 3.185, 15.435], [8.914, 8.688, 11.155], [7.157, 10.232, 10.072], [1.796, 0.036, 7.585], [5.55, 1.588, 6.164], [4.544, 6.226, 8.04], [1.755, 8.219, 11.147], [3.195, 3.532, 8.132], [7.872, 6.152, 11.732], [1.688, 1.446, 11.833], [0.864, 0.913, 13.133], [0.647, 3.464, 14.034], [1.057, 1.199, 8.48], [6.973, 10.341, 8.491], [4.412, 6.795, 5.155], [4.245, 4.676, 7.657], [9.366, 8.758, 5.303], [4.045, 2.17, 8.24], [5.539, 3.718, 10.511], [7.913, 9.271, 5.883], [8.308, 4.665, 6.06], [7.144, 5.593, 5.256], [2.264, 9.379, 8.63], [2.766, 2.535, 12.198], [2.872, 6.86, 5.875], [5.365, 10.351, 8.133], [4.7, 6.167, 9.643], [7.734, 9.245, 7.532], [4.139, 9.167, 10.806], [6.051, 6.814, 5.67], [9.504, 2.914, 9.004], [7.751, 3.126, 6.034], [8.557, 10.26, 10.944], [0.62, 8.673, 13.612], [7.73, 6.995, 17.605], [1.491, 4.523, 16.406], [1.903, 3.441, 7.12], [9.217, 6.551, 9.624], [0.908, 4.65, 6.596], [3.807, 5.169, 11.888], [4.623, 9.328, 12.391], [0.64, 10.018, 6.614], [0.274, 8.526, 6.123], [4.538, 0.976, 7.282], [10.388, 1.718, 9.491], [1.712, 7.989, 5.485], [9.648, 0.313, 9.889], [5.327, 4.054, 20.875], [2.058, 5.812, 23.024], [9.923, 2.195, 20.704], [10.031, 2.316, 22.817], [6.255, 6.902, 13.972], [2.059, 9.312, 23.027], [4.623, 2.146, 20.556], [1.84, 7.463, 19.247], [6.617, 9.201, 15.176], [9.886, 5.896, 20.673], [0.777, 0.639, 21.146], [3.525, 9.311, 24.424], [6.189, 0.568, 23.322], [7.304, 2.319, 23.025], [4.777, 5.817, 22.84], [6.189, 7.566, 23.323], [5.738, 4.483, 13.708], [4.82, 0.565, 24.797], [5.567, 6.36, 18.981], [7.635, 4.068, 24.841], [7.369, 7.498, 19.584], [9.093, 4.232, 17.47], [0.777, 7.496, 21.153], [7.302, 9.318, 23.027], [3.468, 0.297, 20.592], [3.525, 2.31, 24.424], [8.782, 2.316, 24.405], [10.074, 7.566, 24.772], [7.633, 0.569, 24.84], [10.03, 5.815, 22.817], [3.524, 5.811, 24.422], [4.776, 9.316, 22.841], [5.957, 7.546, 21.222], [9.941, 9.304, 20.678], [2.377, 7.56, 24.841], [5.574, 1.263, 15.993], [2.377, 4.061, 24.84], [4.82, 7.562, 24.798], [0.945, 0.561, 23.305], [2.88, 5.545, 19.418], [9.358, 6.223, 16.86], [0.945, 4.061, 23.302], [6.003, 0.581, 21.17], [2.376, 0.561, 24.845], [4.502, 5.956, 20.566], [8.782, 5.815, 24.405], [1.984, 0.682, 19.219], [0.235, 4.054, 21.093], [10.075, 4.063, 24.773], [8.508, 9.262, 19.211], [10.072, 0.566, 24.773], [4.82, 4.065, 24.798], [5.974, 9.266, 19.124], [4.778, 2.318, 22.841], [8.354, 2.426, 19.444], [4.037, 6.056, 15.626], [4.782, 9.293, 20.752], [3.444, 7.839, 20.503], [2.059, 2.31, 23.026], [3.092, 5.366, 17.247], [0.944, 7.562, 23.302], [8.78, 9.316, 24.405], [7.375, 0.492, 19.478], [7.304, 5.816, 23.026], [8.783, 7.663, 21.069], [3.147, 2.416, 19.24], [7.635, 7.566, 24.839], [6.189, 4.067, 23.323], [10.03, 9.316, 22.817], [2.929, 0.394, 17.471], [0.994, 9.338, 19.218], [8.093, 5.566, 19.978], [5.346, 7.847, 16.892], [8.501, 0.699, 12.254], [4.174, 0.197, 13.084], [7.401, 0.536, 15.685], [7.845, 4.108, 10.068], [4.258, 6.151, 13.662], [0.475, 2.015, 16.099], [8.739, 0.487, 21.006], [8.597, 3.543, 12.653], [9.329, 10.284, 14.875], [9.579, 1.98, 13.544], [5.027, 2.421, 12.642], [9.479, 2.362, 17.379], [2.92, 2.496, 15.487], [4.178, 2.028, 17.196], [1.38, 4.501, 11.845], [4.516, 3.996, 17.426], [10.076, 7.861, 15.89], [7.587, 5.129, 13.559], [8.066, 0.789, 17.503], [6.771, 4.206, 18.528], [8.573, 5.517, 15.187], [5.7, 1.788, 18.886], [0.1, 6.434, 18.76], [0.343, 1.865, 18.88], [2.863, 7.398, 17.557], [2.082, 6.443, 13.283], [2.38, 0.006, 14.82], [8.512, 8.102, 13.716], [8.37, 2.225, 15.192]]}, "structure_after_r2SCAN": {"cell_angstrom": [10.5, 10.5, 30.0], "elements": "O Si Si Si O O O Si O O O O O O O Si O O Si Si O O Si O O Si O O Si O Si O Si O Si O O O Si O O O O O Si Si O O O Si O O O O Si O O Si O O O O O Si O Si O Si Si Si O O O O Hf O O O Hf Hf O Hf O Hf Hf O O Hf O O O O Hf O O O O Hf Hf O O O Hf O O Hf O O O O Hf O Hf Hf O O Hf Hf Hf O O O O O O O O O Hf O O Hf Hf Hf Hf O O O O Hf O O O O Sr O O Zr Sr Zr O O O O Zr Sr Zr O Zr Sr O O Zr O Sr O O O O O O Sr O O", "tags": "000101011001010100111011011100010111100000010000100101010111101011000101121212111112222212121112122222221121222112121211212212111121221211222111111111111111111111111111111111", "positions_angstrom": [[7.743, 0.365, 5.489], [9.655, 6.299, 8.107], [7.18, 1.645, 6.364], [8.955, 7.078, 11.142], [1.966, 5.513, 5.691], [2.926, 4.099, 9.646], [10.245, 7.582, 7.322], [2.497, 9.322, 10.28], [2.076, 0.255, 10.843], [6.762, 8.245, 5.294], [7.498, 1.3, 7.942], [0.437, 2.251, 10.892], [8.402, 5.485, 7.457], [6.176, 9.077, 12.39], [0.429, 5.288, 8.029], [9.591, 8.784, 14.497], [3.124, 0.401, 6.715], [3.268, 7.054, 7.453], [1.069, 7.549, 12.524], [4.293, 4.752, 10.41], [10.292, 6.65, 11.974], [9.973, 4.476, 5.737], [6.791, 8.299, 13.674], [3.91, 8.197, 13.362], [5.882, 6.712, 7.282], [1.184, 3.2, 15.185], [8.874, 8.668, 11.067], [7.108, 10.235, 10.067], [1.796, 0.036, 7.585], [5.55, 1.588, 6.164], [4.544, 6.226, 8.04], [1.619, 8.211, 11.119], [3.195, 3.532, 8.132], [7.755, 6.131, 11.632], [1.596, 1.459, 11.783], [0.776, 0.912, 13.075], [0.478, 3.525, 13.76], [1.057, 1.199, 8.48], [6.973, 10.341, 8.491], [4.412, 6.795, 5.155], [4.245, 4.676, 7.657], [9.366, 8.758, 5.303], [4.045, 2.17, 8.24], [5.5, 3.726, 10.51], [7.913, 9.271, 5.883], [8.308, 4.665, 6.06], [7.144, 5.593, 5.256], [2.264, 9.379, 8.63], [2.672, 2.56, 12.112], [2.872, 6.86, 5.875], [5.365, 10.351, 8.133], [4.695, 6.172, 9.638], [7.734, 9.245, 7.532], [4.035, 9.084, 10.782], [6.051, 6.814, 5.67], [9.49, 2.917, 8.888], [7.751, 3.126, 6.034], [8.526, 10.241, 10.895], [0.489, 8.676, 13.581], [7.371, 6.94, 17.33], [1.243, 4.511, 16.175], [1.903, 3.441, 7.12], [9.218, 6.52, 9.617], [0.908, 4.65, 6.596], [3.706, 5.179, 11.827], [4.538, 9.304, 12.341], [0.64, 10.018, 6.614], [0.274, 8.526, 6.123], [4.538, 0.976, 7.282], [10.34, 1.716, 9.424], [1.712, 7.989, 5.485], [9.587, 0.315, 9.818], [4.939, 4.021, 20.586], [1.627, 5.779, 22.709], [9.542, 2.166, 20.379], [9.6, 2.284, 22.502], [6.143, 6.838, 13.805], [1.628, 9.279, 22.712], [4.229, 2.114, 20.257], [1.465, 7.453, 18.963], [6.445, 9.128, 15.03], [9.496, 5.86, 20.378], [0.385, 0.61, 20.83], [3.094, 9.278, 24.109], [5.758, 0.535, 23.007], [6.873, 2.286, 22.71], [4.346, 5.784, 22.525], [5.758, 7.533, 23.008], [5.566, 4.442, 13.7], [4.389, 0.532, 24.482], [5.161, 6.325, 18.677], [7.204, 4.035, 24.526], [6.985, 7.47, 19.291], [8.757, 4.225, 17.238], [0.375, 7.469, 20.851], [6.871, 9.285, 22.712], [3.076, 0.263, 20.276], [3.094, 2.278, 24.109], [8.35, 2.283, 24.09], [9.643, 7.534, 24.457], [7.202, 0.536, 24.525], [9.599, 5.782, 22.502], [3.093, 5.778, 24.107], [4.345, 9.284, 22.526], [5.56, 7.519, 20.912], [9.552, 9.277, 20.363], [1.946, 7.528, 24.526], [5.244, 1.21, 15.706], [1.946, 4.028, 24.525], [4.389, 7.53, 24.482], [0.514, 0.528, 22.99], [2.492, 5.511, 19.168], [9.06, 6.232, 16.666], [0.514, 4.028, 22.987], [5.606, 0.543, 20.864], [1.945, 0.528, 24.53], [4.119, 5.928, 20.278], [8.35, 5.782, 24.09], [1.605, 0.65, 18.905], [-0.15, 4.018, 20.793], [9.644, 4.03, 24.458], [8.125, 9.229, 18.905], [9.641, 0.533, 24.458], [4.389, 4.032, 24.483], [5.587, 9.239, 18.824], [4.346, 2.285, 22.526], [7.973, 2.405, 19.143], [3.874, 6.037, 15.518], [4.38, 9.264, 20.448], [3.052, 7.809, 20.226], [1.628, 2.277, 22.711], [2.813, 5.345, 17.059], [0.513, 7.529, 22.987], [8.35, 9.283, 24.09], [6.997, 0.462, 19.184], [6.873, 5.784, 22.71], [8.393, 7.634, 20.763], [2.761, 2.388, 18.948], [7.204, 7.533, 24.524], [5.758, 4.034, 23.008], [9.599, 9.283, 22.502], [2.617, 0.333, 17.202], [0.617, 9.31, 18.916], [7.702, 5.536, 19.704], [4.985, 7.911, 16.649], [8.452, 0.653, 12.21], [4.122, 0.202, 12.977], [7.09, 0.525, 15.412], [7.804, 4.047, 10.007], [4.139, 6.14, 13.586], [0.113, 2.077, 15.737], [8.353, 0.46, 20.698], [8.396, 3.45, 12.514], [9.138, 10.321, 14.768], [9.476, 1.966, 13.491], [4.911, 2.414, 12.599], [9.109, 2.363, 17.068], [2.637, 2.458, 15.268], [3.868, 1.986, 16.941], [1.295, 4.531, 11.665], [4.192, 3.935, 17.21], [9.835, 7.909, 15.824], [7.423, 5.03, 13.409], [7.702, 0.769, 17.232], [6.423, 4.192, 18.233], [8.501, 5.501, 14.931], [5.33, 1.752, 18.6], [-0.248, 6.381, 18.492], [-0.026, 1.832, 18.554], [2.52, 7.395, 17.308], [1.989, 6.45, 13.22], [2.308, -0.12, 14.64], [8.396, 8.118, 13.588], [8.064, 2.24, 15.016]]}, "run_times": ["melt and quench of 2 cells with the learned potential PET-MAD, 64 runs (174 atoms): 2,868 to 5,263 s each on 4 vCPUs (AMD EPYC, Intel Xeon).", "r²SCAN relaxation, 127 runs (174 atoms): 126 to 1,047 s each on 16 vCPUs (AMD EPYC, Intel Xeon).", "HSE06 single point, 4 runs (174 atoms): 421 to 773 s each on 16 vCPUs (AMD EPYC)."]}